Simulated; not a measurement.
{"formula": "La2S3", "space_group": "Pnma", "property": "sound speeds, the Debye temperature, and rough estimates of the thermal conductivity", "method": {"name": "Christoffel's equation for sound, starting from the crystal as relaxed in RPBE", "program": "dft", "run_in": "RPBE", "by_quantity": ["Debye temperature, longitudinal speed of sound, transverse speed of sound: RPBE, from the elastic constants"], "in_general": "The elastic constants, from strained cells in the ground state's own method, give the speeds and the Debye temperature. Cahill's model gives the conductivity of a glass, and Slack's formula a rough one for the crystal, with no scattering calculated and the anharmonicity guessed from Poisson's ratio. In our test on 51 measured crystals, with r²SCAN's elastic constants, Slack's was typically off by a factor of 2.6, either way. The ground state's own program gives the stresses. Our own scripts fit the elastic constants to them, and apply the published formulas."}, "structure": {"cell": {"a": 7.723, "b": 4.192, "c": 16.061}, "sites": [["La", "4c", 0.1471, 0.25, 0.2053], ["La", "4c", 0.2639, 0.25, 0.9562], ["S", "4c", 0.0145, 0.25, 0.3914], ["S", "4c", 0.1466, 0.25, 0.7806], ["S", "4c", 0.3719, 0.25, 0.5678]], "relaxed_in": "RPBE", "starting_structure": "a measured one from the Crystallography Open Database"}, "values": {"longitudinal_sound_speed_of_a_polycrystal_in_km/s": 4.56, "shear_sound_speed_of_a_polycrystal_in_km/s": 2.41, "Debye_mean_of_the_sound_speeds_in_km/s": 2.68, "highest_sound_speed_in_any_direction_in_km/s": 5.07, "lowest_sound_speed_in_any_direction_in_km/s": 1.99, "acoustic_impedance_of_a_polycrystal_in_MRayl": 21.8, "Debye_temperature_from_the_elastic_constants_in_K": 270, "least_lattice_thermal_conductivity_at_300_K_by_Cahill's_model_in_W/(m_K)": 0.56, "lattice_thermal_conductivity_at_300_K_by_Slack's_formula_in_W/(m_K)": 1.9}, "notes_on_the_results": {"notes": ["Sound, from the elastic constants by the DFT code's RPBE: in a polycrystal 4.56 km/s lengthwise and 2.41 in shear, from a bulk modulus of 62.1 GPa, a shear modulus of 27.8 GPa and a density of 4.78 g/cm³. Its acoustic impedance is 21.8 MRayl.", "The three waves' speeds in km/s are 4.06, 2.58 and 2.45 along a; 5.07, 2.58 and 2.46 along b; 4.44, 2.46 and 2.45 along c. Over all directions they range from 1.99 to 5.07.", "Debye temperature: 270 K, from a mean speed of 2.68 km/s, which is over the single crystal's directions and weights the slowest waves most.", "Cahill's model gives 0.56 W/(m K) at 300 K for the conductivity that its lattice would have as a glass, which is roughly the least that it could have.", "Slack's formula gives 1.9 W/(m K) at 300 K, for 20 atoms in the primitive cell and a Grüneisen parameter of 1.80, which is only guessed from Poisson's ratio, 0.31. No scattering of phonons was calculated."]}, "run_times": {"this_calculation": ["RPBE relaxation in a fixed cell for the elastic constants, 7 runs (20 atoms, 36 k-points): from 8 s (3 steps) to 28 s (4 steps) on 16 vCPUs, summing to 2.0 min."]}}